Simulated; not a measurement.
{"formula": "Pb3GeO5", "space_group": "P2_1", "property": "point defect", "of": {"defect": "N on O's site", "site": ["O", "2a", 0.3296, 0.0904, 0.3058]}, "method": {"name": "HSE06 supercell at one k-point, with the atoms held where r²SCAN left them after a search in PBEsol, and corrected for its size", "program": "VASP 6.6.1, with our DFT code for the band gap and the permittivities, and pydefect 0.10.1 for the correction"}, "notes": ["Each charge's spin was chosen at a k-point that splits degenerate levels, and in PBEsol unless another came close there, so a higher one may be the true one. Only the nearest neighbours are listed, so longer bonds may be left out.", "In such a compound of Pb, HSE06's gap may be too wide as well as too narrow, and the levels' depths err with it.", "The remaining notes are on the crystal's structure and ground state.", "The gap in r²SCAN is typically 20 to 30% too narrow, by our tests.", "With spin–orbit coupling a gap in r²SCAN is usually too narrow, so it needn't be nearer the real one than the gap without."], "caution": "Some of these results are doubtful; see the notes after them.", "structure": {"cell": {"a": 5.314, "b": 10.552, "c": 5.543, "beta": 93.17}, "sites": [["Pb", "2a", 0.0058, 0, 0.019], ["Pb", "2a", 0.0146, 0.7332, 0.4953], ["Pb", "2a", 0.476, 0.2487, 0.0526], ["Ge", "2a", 0.4758, 0.0082, 0.5536], ["O", "2a", 0.1248, 0.6936, 0.8933], ["O", "2a", 0.2, 0.5434, 0.4029], ["O", "2a", 0.3332, 0.0691, 0.8109], ["O", "2a", 0.3296, 0.0904, 0.3058], ["O", "2a", 0.4265, 0.8446, 0.5323]], "relaxed_in": "r²SCAN", "starting_structure": "a measured one from the Crystallography Open Database"}, "values": {"host_band_gap_eV": 3.31, "stable_charges": null, "transition_levels": [{"charges": "+3/0", "above_valence_band_eV": null, "below_conduction_band_eV": null}, {"charges": "0/-1", "above_valence_band_eV": 0.94, "below_conduction_band_eV": 2.36}]}, "ground_state": {"method": "r²SCAN", "program": "our DFT code", "energy_above_hull_meV_per_atom": 0, "magnetic_order": "none"}, "notes_on_the_results": {"notes": ["Charges from +3 to −1 were calculated, in a supercell of 72 atoms whose images lie 11.1 Å apart. There, at one mean-value k-point, away from Γ, VASP relaxed 20 defect structures with PBEsol, and then, with r²SCAN, the best at each charge that the defect held. A relaxation stops, often at its first step in the second functional, once it is predicted to gain under 4 meV more in the first or 8 meV in the second, and that gain is counted. One that runs out of steps may have up to 50 meV left. The size correction (after Kumagai and Oba) uses a static permittivity of 12 to 28 by axis. Of three sites it is on the one that is lowest at a charge of −1, by 0.07 and 0.40 eV in PBEsol. Its other charges were started only there, and on another site its levels may differ. Of the five sites that O has, only three were calculated.", "VASP then ran HSE06 on five of the defect's structures and on the perfect cell, with the atoms held. Those are the states that were stable in r²SCAN or might become so, and the hybrid hasn't tested any other charge. The valence-band top is the perfect cell's highest level, moved by r²SCAN's step from its k-point to the true top, and the gap of 3.3 eV is HSE06's by our DFT code. These values leave out spin–orbit coupling, which narrows the ground state's gap by 0.17 eV.", "The study in r²SCAN has these doubts. The closed shell at a charge of +1 came out unstable beside a stable open one, from whose structure it wasn't started. So a lower form or spin of it may have been missed, and its energy and levels aren't settled. The hybrid ran only on its structures, so a level beside a charge of +1 isn't settled here either.", "As the Fermi level rises through the gap, the defect's charge seems to go from +3 to 0, then −1. (+3/0) isn't settled, and came out 0.48 eV above the valence-band top and 2.83 eV below the conduction-band bottom. It takes more than one electron at once (negative U), and there the charge +2 lies 0.26 eV higher and +1 lies 0.17 eV higher. (0/−1) lies 0.94 eV above the valence-band top and 2.36 eV below the conduction-band bottom.", "Counting from the valence-band top, the study from r²SCAN's energies, in the same gap, has (+3/0) at 0.40 eV; (0/−1) at 0.99 eV. Not all of that study's levels are settled.", "At a charge of −1, it has 1 Ge at 1.81 Å and 3 Pb at 2.27 to 2.38 Å, where O had 1 Ge at 1.77 Å and 2 Pb at 2.34 to 2.47 Å. At a charge of 0, with one unpaired electron and 67% of the atoms' spin on one N, it has 1 Ge at 1.86 Å and 3 Pb at 2.38 to 2.51 Å, where O had 1 Ge at 1.77 Å and 3 Pb at 2.34 to 2.66 Å. At a charge of +3, with two unpaired electrons and 87% of the atoms' spin on one N and one O, it has 1 O at 1.25 Å, where O had 1 Ge at 1.77 Å and 1 Pb at 2.34 Å (of which 1 Pb is now 2.90 Å away and 1 Ge is now 2.00 Å away), and lies 0.5 Å off the site, and one O atom has moved 1.6 Å towards the defect's site.", "At a charge of +3, HSE06 leaves a force of 1.1 eV/Å, net of any in the perfect cell, on an atom, so that state might gain up to some tenths of an eV by relaxing.", "The remaining notes are on the crystal's structure and ground state.", "Learned potentials relaxed some other structures of this formula and put them higher, and DFT didn't calculate them, so one may still be lower."], "on_the_method": {"known_error": "Only two deep acceptors' levels were checked, which were 0.06 and 0.13 eV deeper than measured."}}, "run_times": {"this_property": ["Our DFT code, r²SCAN single point (18 atoms, 36 k-points): 20 s on 4 vCPUs (Intel Xeon 6975P-C).", "Our DFT code, HSE06 single point with band energies (18 atoms, 45 k-points, bands at 2 k-points): 2.7 min on 16 vCPUs (AMD EPYC).", "Our DFT code, r²SCAN single point with band energies (18 atoms, 64 k-points, bands at 4 k-points): 16 s on 4 vCPUs (AMD EPYC).", "Our DFT code, r²SCAN DFPT Γ-point phonons, permittivity and Born charges with their ground state (18 atoms, 48 k-points, further k-points of its own for the field's response): 83 s on 16 vCPUs (AMD EPYC).", "pydefect, finite-size charge corrections, 26 runs: 2 to 3 s each on 4 vCPUs (AMD EPYC), summing to 55 s.", "Its runs, timed or not, include those on the perfect crystal, and the semilocal search for the defect's structures."]}}